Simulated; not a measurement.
{"series": "Binding of C₂H₃O₂⁻, to give M(II) with 2 × acetate, at a net charge of 0", "what_changes": "the element M", "about": "These values are gathered from the members' own records, and the series may have further members that aren't given here. A pair of members is compared in the methods that have both. The methods disagree on it if two put it in opposite orders, each by more than any stated margin, and it's otherwise too close to tell if one is within that margin. Signs are counted likewise. A percentage is null where the mean size is within the margin. Agreement between methods doesn't show that they're right.", "quantities": [{"quantity": "log₁₀ K of binding, with 12 outer waters", "methods_and_checks": ["Single points in def2-TZVPD and SMD water, with any CCSD(T) in a local approximation (DLPNO) and near its basis limit, on B3LYP-D4's structures and vibrations of the lowest forms that a learned potential proposed, at 25 °C. Any CCSD(T) has ωB97M-V's outer waters. All methods share their arrangements, which scatter by about 6 kJ/mol a solute, so small differences between members may be chance. Against 553 binding constants that were measured, or follow from measured constants, ωB97M-V's values with 12 outer waters were 2.5 powers of ten off on average (50% of their mean size), with a mean error of +1.8. The other methods' average misses were: PBE0-D3(BJ) 3.3, r²SCAN-D4 2.9, CCSD(T) 2.5 (on 131). Between like-charged cases that differ only in the ion or the ligand, the 2741 changes were off by 67% of their measured mean size, and 92% of the 1754 of a power of ten or more had the right sign. Within one oxidation state, the 2708 changes were off by 67% of their measured mean size, and 92% of the 1736 of a power of ten or more had the right sign. The check of ωB97M-V, whose marks were 2 powers of ten, 50% and 85%, was missed."], "members": [{"member": "Mn", "note": "[Mn(C₂H₃O₂)(H₂O)₄]⁺ + C₂H₃O₂⁻ ⇌ [Mn(C₂H₃O₂)₂(H₂O)₃] + H₂O. Its record lists a doubt.", "ωB97M-V": 3.0, "PBE0-D3(BJ)": 3.2, "r²SCAN-D4": 2.7}, {"member": "Fe", "note": "[Fe(C₂H₃O₂)(H₂O)₅]⁺ + C₂H₃O₂⁻ ⇌ [Fe(C₂H₃O₂)₂(H₂O)₄] + H₂O.", "ωB97M-V": -0.4, "PBE0-D3(BJ)": 0.2, "r²SCAN-D4": 0.3}, {"member": "Co", "note": "[Co(C₂H₃O₂)(H₂O)₅]⁺ + C₂H₃O₂⁻ ⇌ [Co(C₂H₃O₂)₂(H₂O)₄] + H₂O.", "ωB97M-V": 2.1, "PBE0-D3(BJ)": 2.5, "r²SCAN-D4": 2.3}, {"member": "Ni", "note": "[Ni(C₂H₃O₂)(H₂O)₅]⁺ + C₂H₃O₂⁻ ⇌ [Ni(C₂H₃O₂)₂(H₂O)₃] + 2 H₂O.", "ωB97M-V": 0.2, "PBE0-D3(BJ)": 0.7, "r²SCAN-D4": -0.1}, {"member": "Cu", "note": "[Cu(C₂H₃O₂)(H₂O)₅]⁺ + C₂H₃O₂⁻ ⇌ [Cu(C₂H₃O₂)₂(H₂O)₃] + 2 H₂O.", "ωB97M-V": 2.3, "PBE0-D3(BJ)": 2.9, "r²SCAN-D4": 3.0}, {"member": "Zn", "note": "[Zn(C₂H₃O₂)(H₂O)₅]⁺ + C₂H₃O₂⁻ ⇌ [Zn(C₂H₃O₂)₂(H₂O)₄] + H₂O.", "ωB97M-V": 1.4, "PBE0-D3(BJ)": 1.9, "r²SCAN-D4": 1.8, "CCSD(T)": 1.8}, {"member": "Ru", "note": "[Ru(C₂H₃O₂)(H₂O)₅]⁺ + C₂H₃O₂⁻ ⇌ [Ru(C₂H₃O₂)₂(H₂O)₄] + H₂O.", "ωB97M-V": 4.4, "PBE0-D3(BJ)": 4.5, "r²SCAN-D4": 4.9, "CCSD(T)": 5.2}, {"member": "Pd", "note": "[Pd(C₂H₃O₂)(H₂O)₃]⁺ + C₂H₃O₂⁻ ⇌ [Pd(C₂H₃O₂)₂(H₂O)₂] + H₂O.", "ωB97M-V": 0.8, "PBE0-D3(BJ)": 1.0, "r²SCAN-D4": 0.4, "CCSD(T)": 1.3}, {"member": "Cd", "note": "[Cd(C₂H₃O₂)(H₂O)₅]⁺ + C₂H₃O₂⁻ ⇌ [Cd(C₂H₃O₂)₂(H₂O)₃] + 2 H₂O.", "ωB97M-V": 3.8, "PBE0-D3(BJ)": 3.3, "r²SCAN-D4": 3.9}, {"member": "Sn", "note": "[Sn(C₂H₃O₂)(H₂O)₃]⁺ + C₂H₃O₂⁻ ⇌ [Sn(C₂H₃O₂)₂(H₂O)₂] + H₂O.", "ωB97M-V": 3.5, "PBE0-D3(BJ)": 2.5, "r²SCAN-D4": 1.9}, {"member": "Pt", "note": "[Pt(C₂H₃O₂)(H₂O)₃]⁺ + C₂H₃O₂⁻ ⇌ [Pt(C₂H₃O₂)₂(H₂O)₂] + H₂O.", "ωB97M-V": 2.8, "PBE0-D3(BJ)": 3.3, "r²SCAN-D4": 3.0, "CCSD(T)": 3.5}, {"member": "Hg", "note": "[Hg(C₂H₃O₂)(H₂O)₃]⁺ + C₂H₃O₂⁻ + H₂O ⇌ [Hg(C₂H₃O₂)₂(H₂O)₄]. Its record lists a doubt.", "ωB97M-V": 3.6, "PBE0-D3(BJ)": 2.9, "r²SCAN-D4": 3.7}, {"member": "Pb", "note": "[Pb(C₂H₃O₂)(H₂O)₃]⁺ + C₂H₃O₂⁻ ⇌ [Pb(C₂H₃O₂)₂(H₂O)] + 2 H₂O.", "ωB97M-V": 2.3, "PBE0-D3(BJ)": 2.3, "r²SCAN-D4": 1.8, "CCSD(T)": 3.5}], "agreement": {"margin": 0.5, "all methods": {"on_each_member's_sign": {"agree": 10, "disagree": 0, "too_close_to_tell": 3}, "on_each_pair's_order": {"agree": 48, "disagree": 2, "too_close_to_tell": 28}}, "PBE0-D3(BJ) against ωB97M-V": {"on_each_member's_sign": {"agree": 11, "disagree": 0, "too_close_to_tell": 2}, "on_each_pair's_order": {"agree": 53, "disagree": 1, "too_close_to_tell": 24}, "mean_difference": 0.108, "mean_absolute_difference_as_percent_of_the_mean_size": 19.0, "mean_absolute_difference_in_changes_between_members_as_percent_of_their_mean_size": 33.9}, "r²SCAN-D4 against ωB97M-V": {"on_each_member's_sign": {"agree": 10, "disagree": 0, "too_close_to_tell": 3}, "on_each_pair's_order": {"agree": 56, "disagree": 2, "too_close_to_tell": 20}, "mean_difference": -0.0154, "mean_absolute_difference_as_percent_of_the_mean_size": 19.6, "mean_absolute_difference_in_changes_between_members_as_percent_of_their_mean_size": 39.9}, "CCSD(T) against ωB97M-V": {"on_each_member's_sign": {"agree": 5, "disagree": 0}, "on_each_pair's_order": {"agree": 8, "disagree": 0, "too_close_to_tell": 2}, "mean_difference": 0.72, "mean_absolute_difference_as_percent_of_the_mean_size": 30.8, "mean_absolute_difference_in_changes_between_members_as_percent_of_their_mean_size": 22.1}}}, {"quantity": "log₁₀ K of binding, with no outer waters", "methods_and_checks": ["Single points in def2-TZVPD and SMD water, with any CCSD(T) in a local approximation (DLPNO) and near its basis limit, on B3LYP-D4's structures and vibrations of the lowest forms that a learned potential proposed, at 25 °C. Each species' form was chosen by ωB97M-V, allowing for outer waters, and so needn't be its lowest without them, or in another method. Against 553 binding constants that were measured, or follow from measured constants, ωB97M-V's values with no outer waters were 9.3 powers of ten off on average (185% of their mean size), with a mean error of +9.3. The other methods' average misses were: PBE0-D3(BJ) 10.0, r²SCAN-D4 10.1, LC-ωPBE-D3(BJ) 10.4, CCSD(T) 9.1 (on 188). Between like-charged cases that differ only in the ion or the ligand, the 2741 changes were off by 121% of their measured mean size, and 93% of the 1754 of a power of ten or more had the right sign. Within one oxidation state, the 2708 changes were off by 120% of their measured mean size, and 93% of the 1736 of a power of ten or more had the right sign. The check of ωB97M-V, whose marks were 2 powers of ten, 50% and 85%, was missed."], "members": [{"member": "Mn", "note": "[Mn(C₂H₃O₂)(H₂O)₄]⁺ + C₂H₃O₂⁻ ⇌ [Mn(C₂H₃O₂)₂(H₂O)₃] + H₂O. Its record lists a doubt.", "ωB97M-V": 5.7, "PBE0-D3(BJ)": 6.1, "r²SCAN-D4": 6.7, "LC-ωPBE-D3(BJ)": 5.6}, {"member": "Fe", "note": "[Fe(C₂H₃O₂)(H₂O)₅]⁺ + C₂H₃O₂⁻ ⇌ [Fe(C₂H₃O₂)₂(H₂O)₄] + H₂O.", "ωB97M-V": 5.3, "PBE0-D3(BJ)": 5.7, "r²SCAN-D4": 6.4, "LC-ωPBE-D3(BJ)": 5.3}, {"member": "Co", "note": "[Co(C₂H₃O₂)(H₂O)₅]⁺ + C₂H₃O₂⁻ ⇌ [Co(C₂H₃O₂)₂(H₂O)₄] + H₂O.", "ωB97M-V": 5.0, "PBE0-D3(BJ)": 4.9, "r²SCAN-D4": 5.9, "LC-ωPBE-D3(BJ)": 4.6}, {"member": "Ni", "note": "[Ni(C₂H₃O₂)(H₂O)₅]⁺ + C₂H₃O₂⁻ ⇌ [Ni(C₂H₃O₂)₂(H₂O)₃] + 2 H₂O.", "ωB97M-V": 6.0, "PBE0-D3(BJ)": 6.2, "r²SCAN-D4": 6.5, "LC-ωPBE-D3(BJ)": 6.6}, {"member": "Cu", "note": "[Cu(C₂H₃O₂)(H₂O)₅]⁺ + C₂H₃O₂⁻ ⇌ [Cu(C₂H₃O₂)₂(H₂O)₃] + 2 H₂O.", "ωB97M-V": 7.5, "PBE0-D3(BJ)": 8.6, "r²SCAN-D4": 9.1, "LC-ωPBE-D3(BJ)": 8.7}, {"member": "Zn", "note": "[Zn(C₂H₃O₂)(H₂O)₅]⁺ + C₂H₃O₂⁻ ⇌ [Zn(C₂H₃O₂)₂(H₂O)₄] + H₂O.", "ωB97M-V": 5.1, "PBE0-D3(BJ)": 5.3, "r²SCAN-D4": 5.9, "LC-ωPBE-D3(BJ)": 5.0, "CCSD(T)": 5.5}, {"member": "Ru", "note": "[Ru(C₂H₃O₂)(H₂O)₅]⁺ + C₂H₃O₂⁻ ⇌ [Ru(C₂H₃O₂)₂(H₂O)₄] + H₂O.", "ωB97M-V": 7.6, "PBE0-D3(BJ)": 9.0, "r²SCAN-D4": 10.3, "LC-ωPBE-D3(BJ)": 8.0, "CCSD(T)": 8.4}, {"member": "Pd", "note": "[Pd(C₂H₃O₂)(H₂O)₃]⁺ + C₂H₃O₂⁻ ⇌ [Pd(C₂H₃O₂)₂(H₂O)₂] + H₂O.", "ωB97M-V": 10.4, "PBE0-D3(BJ)": 11.4, "r²SCAN-D4": 12.5, "LC-ωPBE-D3(BJ)": 10.5, "CCSD(T)": 10.9}, {"member": "Cd", "note": "[Cd(C₂H₃O₂)(H₂O)₆]⁺ + C₂H₃O₂⁻ ⇌ [Cd(C₂H₃O₂)₂(H₂O)₃] + 3 H₂O.", "ωB97M-V": 9.3, "PBE0-D3(BJ)": 9.9, "r²SCAN-D4": 9.2, "LC-ωPBE-D3(BJ)": 10.5, "CCSD(T)": 11.3}, {"member": "Sn", "note": "[Sn(C₂H₄O₂)(OH)(H₂O)₂]⁺ + C₂H₃O₂⁻ ⇌ [Sn(C₂H₃O₂)₂(H₂O)₂] + H₂O.", "ωB97M-V": 9.1, "PBE0-D3(BJ)": 8.6, "r²SCAN-D4": 9.1, "LC-ωPBE-D3(BJ)": 8.7, "CCSD(T)": 10.0}, {"member": "Pt", "note": "[Pt(C₂H₃O₂)(H₂O)₃]⁺ + C₂H₃O₂⁻ ⇌ [Pt(C₂H₃O₂)₂(H₂O)₂] + H₂O.", "ωB97M-V": 11.7, "PBE0-D3(BJ)": 12.8, "r²SCAN-D4": 13.9, "LC-ωPBE-D3(BJ)": 11.8, "CCSD(T)": 12.4}, {"member": "Hg", "note": "[Hg(C₂H₃O₂)(H₂O)₃]⁺ + C₂H₃O₂⁻ ⇌ [Hg(C₂H₃O₂)₂(H₂O)₂] + H₂O. Its record lists a doubt.", "ωB97M-V": 10.4, "PBE0-D3(BJ)": 11.8, "r²SCAN-D4": 12.5, "LC-ωPBE-D3(BJ)": 11.0, "CCSD(T)": 12.2}, {"member": "Pb", "note": "[Pb(C₂H₃O₂)(H₂O)₃]⁺ + C₂H₃O₂⁻ ⇌ [Pb(C₂H₃O₂)₂(H₂O)] + 2 H₂O.", "ωB97M-V": 7.1, "PBE0-D3(BJ)": 7.0, "r²SCAN-D4": 7.6, "LC-ωPBE-D3(BJ)": 7.3, "CCSD(T)": 8.3}], "agreement": {"margin": 0.5, "all methods": {"on_each_member's_sign": {"agree": 13, "disagree": 0}, "on_each_pair's_order": {"agree": 60, "disagree": 3, "too_close_to_tell": 15}}, "PBE0-D3(BJ) against ωB97M-V": {"on_each_member's_sign": {"agree": 13, "disagree": 0}, "on_each_pair's_order": {"agree": 65, "disagree": 0, "too_close_to_tell": 13}, "mean_difference": 0.546, "mean_absolute_difference_as_percent_of_the_mean_size": 8.5, "mean_absolute_difference_in_changes_between_members_as_percent_of_their_mean_size": 27.0}, "r²SCAN-D4 against ωB97M-V": {"on_each_member's_sign": {"agree": 13, "disagree": 0}, "on_each_pair's_order": {"agree": 63, "disagree": 2, "too_close_to_tell": 13}, "mean_difference": 1.18, "mean_absolute_difference_as_percent_of_the_mean_size": 15.6, "mean_absolute_difference_in_changes_between_members_as_percent_of_their_mean_size": 39.0}, "LC-ωPBE-D3(BJ) against ωB97M-V": {"on_each_member's_sign": {"agree": 13, "disagree": 0}, "on_each_pair's_order": {"agree": 65, "disagree": 0, "too_close_to_tell": 13}, "mean_difference": 0.262, "mean_absolute_difference_as_percent_of_the_mean_size": 5.4, "mean_absolute_difference_in_changes_between_members_as_percent_of_their_mean_size": 22.4}, "CCSD(T) against ωB97M-V": {"on_each_member's_sign": {"agree": 8, "disagree": 0}, "on_each_pair's_order": {"agree": 23, "disagree": 0, "too_close_to_tell": 5}, "mean_difference": 1.04, "mean_absolute_difference_as_percent_of_the_mean_size": 11.7, "mean_absolute_difference_in_changes_between_members_as_percent_of_their_mean_size": 27.1}}}, {"quantity": "the product's shortest bond from the centre to that ligand, in Å", "methods_and_checks": ["B3LYP-D4 in C-PCM water, with no outer waters. Each species' form was chosen by ωB97M-V, allowing for outer waters, and so needn't be its lowest without them, or in another method."], "members": [{"member": "Mn", "note": "In [Mn(C₂H₃O₂)₂(H₂O)₃].", "B3LYP-D4": 2.109}, {"member": "Fe", "note": "In [Fe(C₂H₃O₂)₂(H₂O)₄].", "B3LYP-D4": 2.071}, {"member": "Co", "note": "In [Co(C₂H₃O₂)₂(H₂O)₄].", "B3LYP-D4": 2.061}, {"member": "Ni", "note": "In [Ni(C₂H₃O₂)₂(H₂O)₃].", "B3LYP-D4": 2.027}, {"member": "Cu", "note": "In [Cu(C₂H₃O₂)₂(H₂O)₃].", "B3LYP-D4": 1.968}, {"member": "Zn", "note": "In [Zn(C₂H₃O₂)₂(H₂O)₄].", "B3LYP-D4": 2.06}, {"member": "Ru", "note": "In [Ru(C₂H₃O₂)₂(H₂O)₄].", "B3LYP-D4": 2.088}, {"member": "Pd", "note": "In [Pd(C₂H₃O₂)₂(H₂O)₂].", "B3LYP-D4": 2.021}, {"member": "Cd", "note": "In [Cd(C₂H₃O₂)₂(H₂O)₃].", "B3LYP-D4": 2.25}, {"member": "Sn", "note": "In [Sn(C₂H₃O₂)₂(H₂O)₂].", "B3LYP-D4": 2.198}, {"member": "Pt", "note": "In [Pt(C₂H₃O₂)₂(H₂O)₂].", "B3LYP-D4": 2.021}, {"member": "Hg", "note": "In [Hg(C₂H₃O₂)₂(H₂O)₂].", "B3LYP-D4": 2.081}, {"member": "Pb", "note": "In [Pb(C₂H₃O₂)₂(H₂O)].", "B3LYP-D4": 2.4}]}]}